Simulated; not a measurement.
{"formula": "AgIn5S8", "space_group": "F-43m", "property": "phonon spectrum", "method": {"name": "harmonic phonons by finite displacements in r²SCAN", "program": "The DFT code for the forces and phonopy 4.13 for the interpolation, with our own scripts for the force constants and sums", "known_error": "In our tests of r²SCAN on insulators without moments, the highest optical frequency at Γ, without any longitudinal shift, was typically 1.3% from the measured one (91 crystals) and the entropy at 298 K 1.2% (62), with nine in ten within about 6 and 4%, but one soft polar mode was 30% too low."}, "notes": ["The force constants are from frozen waves at 3 distinct wavevectors, on a superlattice that is at least 15 Å across.", "The LO–TO splitting is from Born charges and ε∞ found by perturbation theory with r²SCAN.", "The sums over the modes are given whether or not the crystal survives to each temperature, and leave out anharmonicity and thermal expansion.", "An instability between the calculated wavevectors could be missed, as could a weak one to a uniform strain.", "The Debye temperature is that of a Debye spectrum with the same mean frequency, and can lie far from the usual one, which rests on the sound waves.", "The dispersion's lines are in the reciprocal axes of the conventional cell, and run from Γ up to the wave that doubles the primitive cell. A point with * is interpolated, which is least sure for the lowest branches, and can make a real mode imaginary. At ζ = 0 the longitudinal modes have their shift for that direction.", "The remaining notes are on the crystal's structure and ground state.", "r²SCAN puts Cu's and Ag's filled d levels too high, so such a compound's gap is typically 0.6 to 1.1 eV too narrow, and can close."], "caution": "The crystal's structure or ground state is in some doubt; see the notes after the results.", "structure": {"cell": {"a": 10.882}, "sites": [["Ag", "4a", 0, 0, 0], ["In", "4c", 0.25, 0.25, 0.25], ["In", "16e", 0.6309, 0.6309, 0.6309], ["S", "16e", 0.3839, 0.3839, 0.3839], ["S", "16e", 0.8676, 0.8676, 0.8676]], "relaxed_in": "r²SCAN", "starting_structure": "a calculated one from the Materials Project"}, "values": {"has_imaginary_modes": false, "highest_frequency_cm-1": 366, "optical_frequencies_at_gamma_cm-1": [47, 47, 47, 68, 68, 68, 81, 81, 90, 90, 90, 161, 161, 161, 173, 173, 173, 185, 185, 186, 206, 206, 206, 229, 229, 229, 248, 248, 248, 278, 278, 283, 283, 283, 320, 320, 320, 338, 366], "frequencies_at_zone_boundary_cm-1": {"L": [34, 34, 46, 50, 50, 72, 74, 74, 75, 75, 94, 115, 115, 118, 131, 140, 140, 168, 182, 182, 189, 207, 207, 211, 211, 220, 233, 233, 251, 256, 256, 268, 268, 269, 278, 278, 309, 318, 318, 338, 342, 358], "X": [42, 42, 58, 58, 59, 74, 78, 81, 81, 82, 100, 108, 113, 113, 129, 129, 148, 149, 179, 181, 202, 202, 214, 214, 224, 224, 231, 249, 250, 260, 265, 268, 268, 271, 271, 274, 304, 318, 318, 337, 342, 355]}, "dispersion_cm-1": {"(ζ, 0, 0)": {"ζ = 0": [0, 0, 0, 47, 47, 47, 68, 68, 68, 81, 81, 90, 90, 91, 161, 161, 161, 173, 173, 173, 185, 185, 186, 206, 206, 229, 229, 229, 247, 248, 248, 251, 278, 278, 283, 283, 306, 320, 320, 330, 338, 366], "ζ = 1/2*": [34, 34, 50, 50, 53, 59, 74, 74, 75, 78, 80, 98, 98, 102, 150, 150, 154, 172, 175, 183, 189, 189, 206, 210, 210, 227, 227, 237, 250, 253, 253, 258, 273, 273, 280, 280, 307, 320, 320, 331, 340, 362], "ζ = 1": [42, 42, 58, 58, 59, 74, 78, 81, 81, 82, 100, 108, 113, 113, 129, 129, 148, 149, 179, 181, 202, 202, 214, 214, 224, 224, 231, 249, 250, 260, 265, 268, 268, 271, 271, 274, 304, 318, 318, 337, 342, 355]}, "(ζ, ζ, 0)": {"ζ = 0": [0, 0, 0, 47, 47, 47, 68, 68, 68, 81, 81, 90, 90, 91, 161, 161, 161, 173, 173, 173, 185, 185, 186, 206, 206, 229, 229, 229, 247, 248, 248, 251, 278, 278, 283, 283, 306, 320, 320, 330, 338, 366], "ζ = 1/2*": [29, 47, 50, 52, 58, 66, 72, 76, 76, 79, 97, 99, 108, 113, 139, 141, 147, 165, 183, 188, 190, 196, 205, 210, 214, 222, 233, 239, 245, 255, 263, 267, 268, 270, 278, 278, 306, 318, 320, 336, 340, 359], "ζ = 1": [42, 42, 58, 58, 59, 74, 78, 81, 81, 82, 100, 108, 113, 113, 129, 129, 148, 149, 179, 181, 202, 202, 214, 214, 224, 224, 231, 249, 250, 260, 265, 268, 268, 271, 271, 274, 304, 318, 318, 337, 342, 355]}, "(ζ, ζ, ζ)": {"ζ = 0": [0, 0, 0, 47, 47, 47, 68, 68, 68, 81, 81, 90, 90, 91, 161, 161, 161, 173, 173, 173, 185, 185, 186, 206, 206, 229, 229, 229, 247, 248, 248, 251, 278, 278, 283, 283, 306, 320, 320, 330, 338, 366], "ζ = 1/4*": [23, 23, 46, 50, 50, 60, 71, 71, 77, 77, 78, 94, 101, 101, 153, 153, 155, 177, 179, 179, 180, 195, 195, 206, 206, 225, 232, 232, 249, 251, 251, 259, 274, 274, 281, 281, 308, 319, 319, 334, 340, 363], "ζ = 1/2": [34, 34, 46, 50, 50, 72, 74, 74, 75, 75, 94, 115, 115, 118, 131, 140, 140, 168, 182, 182, 189, 207, 207, 211, 211, 220, 233, 233, 251, 256, 256, 268, 268, 269, 278, 278, 309, 318, 318, 338, 342, 358]}}, "density_of_states": {"bin_width_cm-1": 20, "percent_of_modes": [0, 3, 9, 11, 3, 6, 3, 5, 2, 8, 8, 6, 7, 13, 1, 7, 3, 4, 1]}, "mean_frequency_cm-1": 186, "mean_frequency_by_element_cm-1": {"Ag": 82, "In": 116, "S": 242}, "debye_temperature_of_the_mean_frequency_K": 356, "widest_gap_cm-1": 21, "branch_groups": [{"branches": 36, "range_cm-1": [0, 283], "kinetic_energy_percent": {"S": 51, "In": 41}}, {"branches": 1, "range_cm-1": [304, 309], "kinetic_energy_percent": {"S": 92}}, {"branches": 2, "range_cm-1": [317, 320], "kinetic_energy_percent": {"S": 91}}, {"branches": 2, "range_cm-1": [330, 342], "kinetic_energy_percent": {"S": 92}}, {"branches": 1, "range_cm-1": [355, 366], "kinetic_energy_percent": {"S": 96}}], "zero_point_energy_meV_per_atom": 34.5, "vibrational_free_energy_meV_per_atom": {"50 K": 34, "100 K": 30, "200 K": 10, "298 K": -19, "600 K": -152, "1000 K": -387}, "vibrational_entropy_J_per_K_mol_atoms": {"50 K": 4.5, "100 K": 11.8, "200 K": 24.3, "298 K": 33.2, "600 K": 49.8, "1000 K": 62.4}, "isochoric_heat_capacity_J_per_K_mol_atoms": {"50 K": 7.2, "100 K": 14.5, "200 K": 21.0, "298 K": 23.0, "600 K": 24.4, "1000 K": 24.8}, "isochoric_specific_heat_at_298_K_J_per_g_K": 0.343, "mean_on_site_force_constant_N_per_m": {"Ag": 57, "In": 123, "S": 120}, "rms_displacement_along_one_axis_at_298_K_Å": {"Ag": 0.138, "In": 0.112, "S": 0.103}, "rms_displacement_along_one_axis_at_0_K_Å": {"Ag": 0.049, "In": 0.042, "S": 0.052}}, "ground_state": {"method": "r²SCAN", "program": "dft", "energy_above_hull_meV_per_atom": 0, "magnetic_order": "none"}, "notes_on_the_results": {"notes": ["The optical frequencies at Γ are without the shift of the longitudinal modes, which takes none above the highest.", "The zone's boundary is listed only where a wave doubles the cell. The softest mode there has 55% of its kinetic energy on In, 26% on Ag and 19% on S, and moves the atoms mostly across the wavevector. Ag moves furthest.", "The remaining notes are on the crystal's structure and ground state.", "Learned potentials relaxed some other structures of this formula and put them higher, and DFT didn't calculate them, so one may still be lower."]}, "run_times": {"this_property": ["r²SCAN single point (14 atoms, 6×6×6 k-mesh): 25 s on 4 vCPUs (AMD EPYC).", "r²SCAN single point, 24 runs: from 19 s (14 atoms, 6×6×6 k-mesh) to 84 s (28 atoms, 108 k-points) on 16 vCPUs, summing to 22 min.", "r²SCAN DFPT permittivity and Born charges with their ground state (14 atoms, 5×5×5 k-mesh, further k-points of its own for the field's response): 37 s on 16 vCPUs (AMD EPYC).", "phonopy, phonon spectrum and thermal properties from given force constants (14 atoms): 3 s on 4 vCPUs (AMD EPYC).", "phonopy, phonon density of states from given force constants (14 atoms): 3 s on 4 vCPUs (AMD EPYC).", "phonopy, phonon dispersion from given force constants (14 atoms): 2 s on 4 vCPUs (AMD EPYC).", "Together these used 5.9 vCPU-hours."]}}